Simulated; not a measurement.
{"step": "Si• + H₂ → Si–H + H", "site": "a dangling bond on Si, backed by three Si (a centre of the Pb family)", "place": "1.3 Å into the Si from interface 1, Si(001) under SiO₂", "stack": "SiO₂ on Si(001) (model 4)", "series": ["the step X• + H₂ → X–H + H (X is the site's own atom), at the dangling bonds in a stack of SiO₂ on Si(001) (model 4)"], "model": "The clean cell has 280 atoms and is 11.5 × 11.5 Å in the plane. It repeats 18 Å of Si and 16 Å of amorphous SiO₂, with no vacuum. In the plane the Si has r²SCAN's lattice constant (a = 5.444 Å). The film is one small, fully bonded network of about 2.2 g/cm³, which stands in for the glass. The channel's atoms with one, two and three bonds to O number 1, 5 and 6 at interface 1, and 3, 2 and 6 at interface 2. The cell is one of 48 networks that were annealed by switching bonds under a model of springs, with six H atoms on chosen sorts of site. The learned potential PET-MAD relaxed the lowest, and r²SCAN chose among eight for a low energy, a clean gap, a small field in the channel and a usual density. The cell was aged until 47 anneals and pushes with PET-MAD proposed nothing that r²SCAN put 0.01 eV lower. r²SCAN then relaxed its atoms and its period. A real interface has many local structures, and this is only one.", "method": "Plane-wave PAW DFT in our DFT code, with waves that fade out about a cutoff of 510 eV and end at 561, the one k-point (¼, ¼, ¼) and 0.01 eV of Gaussian smearing. A model of springs sketched routes for this step, with its possible partners and the sides from which they meet. A learned potential followed those, and proposed 2 routes. The meta-GGA r²SCAN took a single point at each one's top, and relaxed the ends of each, with all atoms free in a fixed lattice. It ran a climbing-image nudged elastic band of five inner images on 1 of them. The screened hybrid HSE06 then relaxed that route's ends and band again. The values in the double range-separated hybrid HISS and the long-range corrected hybrid LC-ωPBE are single points on HSE06's structures. The values in r²SCAN+rVV10 and the GGA RPBE are single points on r²SCAN's structures. The periodic images of each stage's fitted dipole are removed by this study's own model of layered dielectrics. Every functional's start, top and end were solved with a search for lower electronic states. This is one step at one site of one model, and another mechanism can be lower. The energies have no vibrations, tunnelling or temperature.", "known_errors": "Against 10 measured activation energies of H₂'s reaction with dangling bonds and of the H's loss, with zero-point terms, HSE06 was 0.35 eV off on average (16% of their size). That missed our marks, but beat predicting no change between like cases. The others' mean misses were: HISS 0.36 eV (17%), r²SCAN 0.39 eV (18%). At the Si and Ge of a channel, its barriers counted from H₂ in the gas were on average 0.33 eV too low (21%), and its energies to free an H atom 0.48 eV too high (18%). Some of the measured barriers count from H₂ dissolved in the oxide, which could move that first error by 0.1 eV (6%) either way. Those are all in Si, SiGe, SiC or SiO₂, and no other material's, passivant's or step's energy was checked. In 162 cases drawn at random, a wider search from another seed found a top over 0.1 eV lower in r²SCAN for 11, by up to 1.05 eV (65% of its barrier). In 124 cases, VASP's r²SCAN barrier on the same structures differed by 0.01 eV on average (0.9%). A site alone was relaxed once from the clean stack's structure, with no search for lower forms. ", "notes": ["In HSE06 and r²SCAN the H that is given off ends bonded to Si105, and not as a free atom."], "conventions": "The reaction energy is the end's less the start's. Each is this route's own local minimum, with the reactants or the products side by side, and their lowest form can lie well under it. Atoms keep their numbers in the clean stack, but for added ones and the site's own H, which follow those, and z runs across the layers. Each near atom is given in one periodic image, so a bond may cross the cell's edge. An IAO charge is an atom's charge in our DFT code's intrinsic atomic orbitals.", "bonds_in_HSE06": {"broken": ["H281–H282"], "formed": ["Si105–H282", "Si111–H281"]}, "barrier_eV": {"HSE06": 0.59, "HISS": 0.76, "LC-ωPBE": 0.88, "r²SCAN": 0.53, "r²SCAN+rVV10": 0.53, "RPBE": 0.44}, "reverse_barrier_eV": {"HSE06": 0.44, "HISS": 0.52, "LC-ωPBE": 0.59, "r²SCAN": 0.4, "r²SCAN+rVV10": 0.39, "RPBE": 0.37}, "reaction_energy_eV": {"HSE06": 0.15, "HISS": 0.24, "LC-ωPBE": 0.29, "r²SCAN": 0.13, "r²SCAN+rVV10": 0.14, "RPBE": 0.07}, "eV over the neutral dangling bond alone and H₂ in the gas": {"start": {"HSE06": 0.45, "HISS": 0.41, "LC-ωPBE": 0.43, "r²SCAN": 0.4, "r²SCAN+rVV10": 0.31, "RPBE": 0.73}, "top": {"HSE06": 1.04, "HISS": 1.16, "LC-ωPBE": 1.31, "r²SCAN": 0.93, "r²SCAN+rVV10": 0.83, "RPBE": 1.18}, "end": {"HSE06": 0.6, "HISS": 0.65, "LC-ωPBE": 0.72, "r²SCAN": 0.53, "r²SCAN+rVV10": 0.44, "RPBE": 0.8}}, "eV over the neutral passivated site alone and a free H atom": {"start": {"HSE06": -0.65, "HISS": -0.63, "LC-ωPBE": -0.57, "r²SCAN": -0.83, "r²SCAN+rVV10": -0.89, "RPBE": -0.6}, "top": {"HSE06": -0.06, "HISS": 0.12, "LC-ωPBE": 0.31, "r²SCAN": -0.3, "r²SCAN+rVV10": -0.37, "RPBE": -0.16}, "end": {"HSE06": -0.5, "HISS": -0.39, "LC-ωPBE": -0.29, "r²SCAN": -0.7, "r²SCAN+rVV10": -0.76, "RPBE": -0.53}}, "reaction_energy_between_the_separated_parts_eV": {"HSE06": 1.1, "HISS": 1.04, "LC-ωPBE": 1.0, "r²SCAN": 1.23, "r²SCAN+rVV10": 1.2, "RPBE": 1.33}, "agreement_of_the_functionals": {"spread_of_the_barrier": "0.44 eV, or 75% of HSE06's barrier", "all_give_the_reaction_energy_one_sign": true}, "paths": {"HSE06": {"distance_along_it_angstrom": [0.0, 0.49, 1.1, 1.6, 1.98, 2.35, 2.76], "uncorrected_energy_eV": [0.0, 0.04, 0.22, 0.59, 0.33, 0.19, 0.15], "lengths_angstrom": {"Si105–H282": [2.93, 2.6, 2.32, 1.94, 1.63, 1.59, 1.59], "Si111–H281": [2.37, 2.31, 2.07, 1.63, 1.5, 1.48, 1.48], "H281–H282": [0.75, 0.75, 0.78, 1.13, 1.64, 2.02, 2.33]}}, "r²SCAN": {"distance_along_it_angstrom": [0.0, 0.22, 0.81, 1.33, 1.72, 2.28, 2.86], "uncorrected_energy_eV": [0.0, 0.01, 0.09, 0.28, 0.53, 0.22, 0.13], "lengths_angstrom": {"Si105–H282": [2.97, 2.86, 2.49, 2.23, 1.9, 1.59, 1.59], "Si111–H281": [2.34, 2.3, 2.2, 1.98, 1.65, 1.49, 1.48], "H281–H282": [0.75, 0.75, 0.76, 0.79, 1.11, 1.84, 2.33]}}}, "hydrogen's_vibrations_in_r²SCAN": {"moving_atoms_with_all_others_held": ["H281", "H282"], "harmonic_modes_per_cm": {"start": [232, 345, 424, 513, 548, 4185], "top": ["1216i", 540, 615, 838, 905, 1360], "end": [431, 588, 632, 641, 1578, 2188], "H₂ in the gas": [4437]}, "zero_point_energy_to_add_eV": {"barrier": {"H": -0.123, "D": -0.087}, "top_over_H₂_in_the_gas": {"H": -0.01, "D": -0.01}, "reverse_barrier": {"H": -0.112, "D": -0.079}, "reaction_energy": {"H": -0.012, "D": -0.008}}}, "rates": {"about": "Estimates as (kT/h) exp(−barrier/kT), with any zero-point term above, and with no entropy or tunnelling. They are for atoms that already lie as at that end, so the supply of a reactant isn't in them. A barrier under 0.15 eV has none, nor has a path with no top between its ends, or an end that is held or that lies over a dip. The isotope ratio is from the harmonic partition functions of the modes above. An error of 0.1 eV is a factor of 18 at 125 °C, and of 6 at 400 °C.", "forward at 125 °C": {"log10_per_second": {"HSE06": 7.0, "HISS": 4.9, "LC-ωPBE": 3.3, "r²SCAN": 7.8, "r²SCAN+rVV10": 7.8, "RPBE": 8.9}, "spread_in_decades": 5.6, "rate_over_that_with_D_for_every_moving_H": 4.5}, "forward at 400 °C": {"log10_per_second": {"HSE06": 9.7, "HISS": 8.4, "LC-ωPBE": 7.5, "r²SCAN": 10.1, "r²SCAN+rVV10": 10.1, "RPBE": 10.8}, "spread_in_decades": 3.3, "rate_over_that_with_D_for_every_moving_H": 2.8}, "reverse at 125 °C": {"log10_per_second": {"HSE06": 8.8, "HISS": 7.8, "LC-ωPBE": 6.9, "r²SCAN": 9.3, "r²SCAN+rVV10": 9.4, "RPBE": 9.7}, "spread_in_decades": 2.8, "rate_over_that_with_D_for_every_moving_H": 2.9}, "reverse at 400 °C": {"log10_per_second": {"HSE06": 10.7, "HISS": 10.1, "LC-ωPBE": 9.6, "r²SCAN": 11.0, "r²SCAN+rVV10": 11.1, "RPBE": 11.2}, "spread_in_decades": 1.6, "rate_over_that_with_D_for_every_moving_H": 2.0}}, "electrons_in_HSE06": {"gap of Si, eV": 1.13, "start": {"iao_charges": {"H281": 0.01, "H282": -0.01, "Si111": -0.14}, "hirshfeld_spins": {"Si111": 0.55}, "localised orbitals over the valence edge of Si": [{"eV": -0.16, "spin": "up", "filling": 1.0, "largest_shares": {"Si111": 0.27, "H281": 0.05, "Si96": 0.04}}, {"eV": 1.4, "spin": "down", "filling": 0.0, "largest_shares": {"Si111": 0.3, "H281": 0.06}}]}, "top": {"iao_charges": {"H281": -0.03, "H282": -0.04, "Si111": -0.05}, "hirshfeld_spins": {"Si111": 0.19, "H282": 0.18, "Si97": 0.1, "Si133": 0.08}, "localised orbitals over the valence edge of Si": [{"eV": 0.04, "spin": "up", "filling": 1.0, "largest_shares": {"H282": 0.15, "Si97": 0.1, "Si111": 0.1, "Si105": 0.07}}, {"eV": 1.15, "spin": "down", "filling": 0.0, "largest_shares": {"H282": 0.18, "Si111": 0.12, "Si97": 0.09, "H281": 0.07}}]}, "end": {"iao_charges": {"H281": -0.05, "H282": -0.08, "Si111": -0.03}, "hirshfeld_spins": {"Si97": 0.21, "H282": 0.16, "Si105": 0.12, "Si133": 0.1}, "localised orbitals over the valence edge of Si": [{"eV": -0.03, "spin": "up", "filling": 1.0, "largest_shares": {"Si97": 0.18, "H282": 0.13, "Si105": 0.1, "Si133": 0.07}}, {"eV": 1.06, "spin": "down", "filling": 0.0, "largest_shares": {"Si97": 0.18, "H282": 0.16, "Si105": 0.09, "Si133": 0.08}}]}}, "ends_in_HSE06": {"start": [{"atom": "H281", "bonds_angstrom": {"H282": 0.75}}, {"atom": "H282", "bonds_angstrom": {"H281": 0.75}}, {"atom": "Si111", "bonds_angstrom": {"Si107": 2.314, "Si102": 2.326, "Si118": 2.331}, "bond_angles_degrees": [110.2, 114.0, 124.9]}], "end": [{"atom": "H281", "bonds_angstrom": {"Si111": 1.483}}, {"atom": "H282", "bonds_angstrom": {"Si105": 1.591}}, {"atom": "Si111", "bonds_angstrom": {"H281": 1.483, "Si118": 2.335, "Si107": 2.353, "Si102": 2.356}, "bond_angles_degrees": [105.8, 107.0, 107.6, 107.8, 109.9, 118.3]}]}, "near_atoms_in_HSE06_angstrom": {"start": {"H282": [-0.29, 0.25, 0.97], "H281": [0.33, 0.63, 0.77], "Si105": [-0.77, -1.49, -1.33], "Si133": [0.7, -2.04, 0.4], "O179": [2.02, -1.09, 0.2], "Si111": [1.2, 2.71, 0.04], "O275": [-0.12, -1.97, 1.8], "Si95": [-0.71, 0.56, -2.52], "Si102": [-0.76, 2.51, -1.19], "O230": [-2.73, -0.77, 1.14], "O278": [-1.75, 1.01, 2.66], "Si171": [-2.73, -1.76, -0.14], "Si168": [-2.92, 0.76, 1.59], "Si106": [3.24, -1.19, -0.92], "Si135": [-2.69, 2.59, 0.18], "O206": [0.63, 1.26, 3.68], "Si114": [-0.82, 0.58, 3.88], "Si107": [3.13, 2.66, -1.24], "O264": [-0.62, -1.01, 4.1], "Si118": [0.86, 4.11, 1.88], "O183": [-0.74, 4.13, 2.15], "O246": [1.57, 3.68, 3.28], "O218": [1.32, 5.6, 1.42]}, "top, those over 0.1 Å from the start": {"H282": [0.0, 0.0, 0.0], "H281": [0.65, 0.85, 0.36], "Si105": [-0.71, -1.35, -1.2], "Si133": [0.74, -2.09, 0.48], "O179": [2.12, -1.25, 0.26], "Si111": [1.08, 2.4, 0.1], "O275": [-0.08, -1.88, 1.86], "O230": [-2.82, -0.82, 1.21], "O278": [-1.63, 0.96, 2.57], "O206": [0.68, 1.18, 3.73], "Si107": [3.05, 2.61, -1.18], "Si118": [0.82, 3.94, 1.85], "O218": [1.33, 5.37, 1.27]}, "end, those over 0.1 Å from the start": {"H282": [-0.48, -0.19, -0.07], "H281": [1.26, 1.1, 0.77], "Si105": [-0.78, -1.31, -1.16], "Si111": [1.17, 2.45, 0.15], "O230": [-2.88, -0.86, 1.23], "O278": [-1.64, 0.92, 2.57], "Si118": [0.85, 4.01, 1.86], "O218": [1.35, 5.46, 1.32]}}, "other_routes_in_r²SCAN": ["Its end relaxed to quite another structure."], "run_times": ["r²SCAN relaxation in our DFT code (280 atoms): 58 s on 16 vCPUs (AMD EPYC).", "r²SCAN single point with a search for lower states in our DFT code, 5 runs (279 to 281 atoms): 129 to 233 s each on 16 vCPUs (AMD EPYC).", "sketches of the reaction's routes from a model of springs: 3 s on 2 vCPUs (AMD EPYC).", "searches for saddles and their ends with a learned potential, and not DFT (281 atoms): 37 s on one shared H100.", "r²SCAN single point in our DFT code, 2 runs (281 atoms): 77 to 88 s each on 16 vCPUs (AMD EPYC).", "r²SCAN relaxation of a reaction's end in our DFT code, 5 runs (279 to 281 atoms): 125 to 542 s each on 16 vCPUs (AMD EPYC).", "r²SCAN elastic band in our DFT code (281 atoms): 889 s on 32 vCPUs (AMD EPYC).", "HSE06 relaxation in our DFT code (280 atoms): 356 s on 16 vCPUs (AMD EPYC).", "HSE06 single point with a search for lower states in our DFT code (280 atoms): 40 s on one H100.", "HSE06 relaxation of a reaction's end in our DFT code, 3 runs (279 to 281 atoms): 22 to 25 s each on one H200.", "HSE06 elastic band in our DFT code (281 atoms): 172 s on one H200.", "HSE06 single point with a search for lower states in our DFT code, 4 runs (279 to 281 atoms): 34 to 46 s each on one H200.", "HISS single point with a search for lower states in our DFT code, 5 runs (279 to 281 atoms): 49 to 61 s each on one H200.", "RPBE single point with a search for lower states in our DFT code, 5 runs (279 to 281 atoms): 82 to 146 s each on 16 vCPUs (AMD EPYC).", "r²SCAN+rVV10 single point with a search for lower states in our DFT code, 5 runs (279 to 281 atoms): 128 to 206 s each on 16 vCPUs (AMD EPYC).", "LC-ωPBE single point with a search for lower states in our DFT code, 4 runs (279 to 281 atoms): 76 to 83 s each on one H200.", "LC-ωPBE single point with a search for lower states in our DFT code (281 atoms): 94 s on one H100.", "r²SCAN displacements of hydrogen in our DFT code, 3 runs (281 atoms): 509 to 718 s each on 16 vCPUs (AMD EPYC)."]}